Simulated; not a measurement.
{"formula": "La5Ir2Ag2", "space_group": "Cmce", "property": "plasma frequency and Fermi velocity", "method": {"name": "r²SCAN", "program": "The DFT code and BoltzTraP2 26.3.1", "known_error": "In our tests on 28 metals, its plasma frequencies missed the measured ones by 13% in the median and were mostly too high, most of all in the magnets Fe and FeSn, at 1.7 and 2.6 times the measured."}, "notes": ["BoltzTraP2 interpolated the bands from 1332 irreducible k-points. The sums over the Fermi surface are at 300 K, without spin–orbit coupling. The plasma frequency is Drude's, unscreened. All electrons are taken to have one mean free path λ, which isn't calculated. Correlations that make electrons heavier are left out."], "structure": {"cell": {"a": 15.867, "b": 7.879, "c": 8.047}, "sites": [["La", "4a", 0, 0, 0], ["La", "16g", 0.1228, 0.1681, 0.3304], ["Ir", "8f", 0, 0.1367, 0.6336], ["Ag", "8d", 0.2118, 0, 0]], "relaxed_in": "r²SCAN", "starting_structure": "a calculated one from the Alexandria database"}, "values": {"plasma_frequency_eV": 2.34, "rms_fermi_velocity_1e5_m_per_s": 2.35, "resistivity_times_mean_free_path_1e-16_ohm_m2": 23.6, "lowest_plasma_frequency_eV": 1.96, "highest_plasma_frequency_eV": 2.69, "resistivity_times_mean_free_path_along_best_axis_1e-16_ohm_m2": 19.5, "resistivity_times_mean_free_path_along_worst_axis_1e-16_ohm_m2": 30.2}, "ground_state": {"method": "r²SCAN", "program": "dft", "energy_above_hull_meV_per_atom": 45, "magnetic_order": "none"}, "notes_on_the_results": {"notes": ["The plasma frequency is 2.69 eV along c, 2.32 along b and 1.96 along a, with a root mean square of 2.34. On their own k-mesh, these sums have 1.06 states per eV and atom at the Fermi level.", "The resistivity times λ is 19.5 × 10⁻¹⁶ Ω m² along c, 23.4 along b and 30.2 along a, with a harmonic mean of 23.6."]}, "run_times": {"this_property": ["r²SCAN single point with band energies, 10 runs (18 atoms, 90 k-points): from 18 s (bands at 36 k-points) to 2.1 min (bands at 320 k-points) on 16 vCPUs (AMD EPYC), summing to 14 min.", "BoltzTraP2, band interpolation and Boltzmann transport, 5 runs (18 atoms, 11 bands): from 2 s (36 irreducible k-points) to 11 s (1,332 irreducible k-points) on 4 vCPUs (Intel Xeon), summing to 23 s.", "Together these used 3.8 vCPU-hours."]}}